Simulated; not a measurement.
{"formula": "MgPa2O6", "space_group": "Pnnm", "property": "electric field gradients and quadrupole couplings", "method": {"name": "r²SCAN", "program": "dft", "known_error": "In our tests on 74 crystals, 83 quadrupole couplings of various elements lay typically 10% from the measured ones, and within 25% four times in five, though small ones can be far off."}, "notes": ["The gradients are for atoms at rest. Vzz is the tensor's principal value of largest size. A coupling is the size of eQVzz/h, for the isotope's tabulated quadrupole moment Q (Stone, IAEA, INDC(NDS)-0833, 2021). A site's number counts its element's sites in the structure's order. The gradients are calculated with harder PAW data than usual, which can change the gradients at elements other than Pa by about a tenth.", "Spin–orbit coupling is left out, which can move the gradients at and beside Pa. In our tests it moved some heavy elements' by next to nothing, and Bi's in Bi₂Se₃ by over half.", "The remaining notes are on the crystal's structure and ground state.", "Few compounds of Pa have been made, so a missing competing phase is likelier than usual.", "Where empty 5f levels set the gap, that in r²SCAN can be far narrower than a hybrid functional's, and we haven't tested it against measurement.", "With spin–orbit coupling a gap in r²SCAN is usually too narrow, so it needn't be nearer the real one than the gap without."], "caution": "The crystal's structure or ground state is in some doubt; see the notes after the results.", "structure": {"cell": {"a": 5.289, "b": 5.574, "c": 9.145}, "sites": [["Mg", "2a", 0, 0, 0], ["Pa", "4f", 0, 0.5, 0.1923], ["O", "4g", 0.1724, 0.3316, 0], ["O", "8h", 0.2181, 0.8368, 0.1687]], "relaxed_in": "r²SCAN", "starting_structure": "a calculated one from the Alexandria database"}, "values": {"sites": {"Mg": {"Vzz_1e21_V_per_m2": -1.08, "asymmetry": 0.59, "isotope": "25Mg", "quadrupole_coupling_size_MHz": 5.2, "highest_NQR_line_MHz": 1.47}, "Pa": {"Vzz_1e21_V_per_m2": -23.4, "asymmetry": 0.11, "Vzz_axis": "at 45° to its shortest bond (to O)"}, "O1": {"Vzz_1e21_V_per_m2": -0.76, "asymmetry": 0.47, "isotope": "17O", "quadrupole_coupling_size_MHz": 0.468, "highest_NQR_line_MHz": 0.135}, "O2": {"Vzz_1e21_V_per_m2": -1.02, "asymmetry": 0.45, "isotope": "17O", "quadrupole_coupling_size_MHz": 0.629, "highest_NQR_line_MHz": 0.182}}}, "ground_state": {"method": "r²SCAN", "program": "dft", "energy_above_hull_meV_per_atom": 78, "magnetic_order": "none"}, "notes_on_the_results": {"notes": ["Among the atoms of Pa, Vzz lies along 2 different directions.", "The remaining notes are on the crystal's structure and ground state.", "The crystal lies 78 meV per atom above another structure of this formula, one from our own calculations in space group C2/c."]}, "run_times": {"this_property": ["r²SCAN single point with electric field gradients (18 atoms, 150 k-points, 800 eV cutoff): 3.4 min on 4 vCPUs (Intel Xeon)."]}}